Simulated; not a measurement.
{"property": "how strain changes a hop's barrier", "host": "rhombohedral LaAlO3", "formula": "LaAlO3", "defect": "an interstitial P", "symbol": "P_i", "method": "Plane-wave PAW DFT, in a supercell of 160 sites with one k-point away from Γ, Gaussian smearing of 0.01 eV and no symmetry, at 0 K and without vibrations, dispersion or spin–orbit coupling. The starts are the lowest form and the highest saddle of the lowest path for long-range travel that a search with elastic bands had found in r²SCAN, without strain and with an older build. r²SCAN relaxed the atoms to 0.005 eV/Å without strain, and to 0.01 at each strain of the series. The saddle, to twice those forces, came from a minimum-mode search that tested its curvature and order once but not its ends, and was mostly followed by relaxations across that mode and our own Newton steps along it. HSE06, PBEsol and DD-r²SCAN each moved the atoms again, without strain. Each method has its own lattice and elastic constants, and its cutoff's middle is 570 eV in r²SCAN, 510 eV in HSE06, 510 eV in PBEsol and 570 eV in DD-r²SCAN. DD-r²SCAN is a dielectric-dependent global hybrid on r²SCAN, whose 22.6% of exact exchange is the inverse of r²SCAN's optical permittivity. Each relaxed cell was searched for lower electronic states. A strained one starts from the unstrained structure and magnetic order, so another form may come lower under strain. Dipoles come from the stress less the perfect supercell's, averaged over the defect's own symmetry. Charged formation energies have Kumagai and Oba's correction, with r²SCAN's static permittivity and its slope in the strain. Their dipoles take the band edge's own slope, in place of the program's estimated offset. A barrier is a plain difference of energies.", "known_error": "This kind missed its check against measurements. The main methods missed five measured migration volumes, all small, by 93% of their mean size on average. Only one was in a host with a gap, germanium, where r²SCAN has the right sign but over twice the size. No saddle's anisotropy was checked. A migration volume can depend on the supercell's size, mostly in oxides and Ge. In r²SCAN a larger supercell changed 13 of 77 migration volumes by over 10% and 0.5 Å³, with a median of 19% among those. Ten of them were among the 32 in oxides, and two among the five in Ge.", "definitions": "Strain and stress are positive in tension. The conventional cell's a lies along x and its b in the plane of x and y, and tensors are listed as xx, yy, zz, yz, xz and xy. The elastic dipole is minus the formation energy's slope in the strain, with the atoms' chemical potentials fixed. The relaxation volume is that energy's slope in the pressure, where 1 Å³ is 6.24 meV/GPa. It's the crystal's change of volume at a fixed number of sites. An atom's listed neighbours are only its nearest, and may leave out bonds that are over about a tenth longer. A charged defect's values depend on where its electrons go, and have the Fermi level tied to the valence band's top unless they name the conduction band. Where a strain splits either edge, dipoles and slopes take its mean. The barrier is the saddle's energy over the lowest form's, which needn't lie beside it, and leaves out the defect's formation. The migration dipole is the saddle's less the mean over the lowest form's orientations, and a positive migration volume means that pressure raises the barrier. Under biaxial strain the crystal is a film on the named plane with a free face, and under uniaxial stress a bar along the named direction with free sides, both by linear elasticity. Slopes are for the printed orientation under each equivalent plane or direction. The series takes at each sign the one that lowers the energy most, as if the defect could turn, and does so for the form and the saddle separately, so it gives the easiest copy of this hop, which needn't be enough for long-range travel. The barrier's slopes hold only while a strain splits the lowest form's orientations by less than kT.", "notes": ["This host's stress is far from linear in a strain of 1%, so its elastic constants, and the volumes and slopes that rest on them, are rough.", "In the search its energy depended noticeably on the supercell's size.", "Another form lay within 0.15 eV of the lowest, and could fall below it under strain.", "This charge needn't be the stable one at a given Fermi level.", "The series changes the barrier by more than the margin at which the search met another saddle on this path. No such rival was strained, so at the larger strains this needn't be the barrier to travel.", "The series has no value for the lowest form at a biaxial strain of -2% and a biaxial strain of -1%, since the whole supercell distorted, so the strained host may not be stable around it.", "PBEsol has no value for the saddle, since an atom moved 0.41 Å from r²SCAN's structure.", "In r²SCAN even the far atoms around the saddle moved by a mean 0.13 Å, so its dipole probably depends on the supercell.", "At a biaxial strain of +1% in r²SCAN, the saddle may have changed its form, as an atom moved 0.36 Å and its energy is 31 meV lower than the stresses account for.", "At a biaxial strain of +2% in r²SCAN, the saddle may have changed its form, as an atom moved 0.42 Å.", "At a uniaxial strain of +1% in r²SCAN, the saddle may have changed its form, as an atom moved 0.16 Å and its energy is 18 meV higher than the stresses account for.", "The series has no value for the saddle at a biaxial strain of -2%, since the whole supercell distorted, so the strained host may not be stable around it."], "host_crystal": {"space_group": "R-3c", "a_b_c_Å": {"r²SCAN": [5.369, 5.369, 13.111], "HSE06": [5.359, 5.359, 13.07], "PBEsol": [5.354, 5.354, 13.05], "DD-r²SCAN": [5.341, 5.341, 13.046]}, "volume_per_atom_Å3": {"r²SCAN": 10.91, "HSE06": 10.83, "PBEsol": 10.8, "DD-r²SCAN": 10.74}, "bulk_modulus_GPa": {"r²SCAN": 200, "HSE06": 200, "PBEsol": 195, "DD-r²SCAN": 211}, "elastic_constants_in_r²SCAN_GPa": {"C11": 335, "C12": 164, "C13": 95, "C14": 47, "C24": -47, "C33": 427, "C44": 114, "C56": 47, "C66": 86}, "band_gap_eV": {"r²SCAN": 4.39, "HSE06": 5.46, "PBEsol": 3.94, "DD-r²SCAN": 6.22}, "gap_under_pressure_meV_per_GPa": {"r²SCAN": -5.9, "HSE06": -9.1, "PBEsol": -7.3, "DD-r²SCAN": -8.3}}, "lowest_form": {"charge": -1, "net_spin_μB": 0, "structure_in_r²SCAN": {"point_group_within_0.1_Å": "1", "in_words": "One P has 1 O at 1.64 Å, 1 Al at 2.12 Å, 1 Al at 2.40 Å and 2 La at 2.65 to 2.72 Å, and lies 0.38 Å from a site of O, which in the perfect crystal has 6 neighbours at a mean 2.42 Å. One O lies between the sites, with 1 P at 1.64 Å, 1 Al at 1.85 Å and 2 La at 2.30 to 2.31 Å. The host's other largest moves are O by 0.71 Å, O by 0.40 Å, Al by 0.37 Å and Al by 0.33 Å.", "nearest_atoms_Å": ["O 0.33 0.73 0.18", "P -0.33 -0.73 -0.18", "Al 1.44 0.46 -1.28", "Al -1.73 -1.39 1.26", "O 1.82 2.22 -0.42", "La -1.64 1.88 -0.09", "La 1.22 0.16 2.24", "La -1.54 -1.35 -2.46", "La 1.28 -2.92 -0.08", "O -3.21 -0.71 0.18"]}, "Bader_charges_and_volumes_in_r²SCAN": "P -0.42 e and 15.4 Å³; O -1.56 e and 9.4 Å³; the perfect host's Al +2.60 e and 3.0 Å³; the perfect host's La +2.14 e and 16.6 Å³; the perfect host's O -1.58 e and 11.6 Å³", "elastic_dipole_eV": {"r²SCAN": [38.0, 34.5, 41.5, -4.1, -7.6, 7.0], "HSE06": [37.1, 34.5, 42.5, -3.9, -8.0, 8.1], "PBEsol": [33.9, 32.3, 40.2, -3.1, -7.7, 6.9], "DD-r²SCAN": [40.3, 35.9, 43.5, -4.6, -8.0, 6.8]}, "relaxation_volume_Å3": {"r²SCAN": 30.3, "HSE06": 30.3, "PBEsol": 29.0, "DD-r²SCAN": 30.2}, "relaxation_volume_with_the_Fermi_level_at_the_conduction_band_Å3": {"r²SCAN": 31.2, "HSE06": 31.8, "PBEsol": 30.2, "DD-r²SCAN": 31.5}}, "saddle": {"charge": -1, "net_spin_μB": 0, "structure_in_r²SCAN": {"point_group_within_0.1_Å": "1", "in_words": "One P lies between the sites, with 2 O at 1.89 Å, 1 Al at 2.07 Å and 2 La at 2.57 Å. One O has 1 Al at 1.78 Å, 1 P at 1.89 Å, 1 La at 2.31 Å and 1 La at 2.56 Å, and lies 0.74 Å from a site of O, which in the perfect crystal has 6 neighbours at a mean 2.42 Å. The host's other largest moves are O by 0.62 Å, Al by 0.53 Å, O by 0.44 Å and O by 0.43 Å.", "nearest_atoms_Å": ["O 0.49 -0.44 -0.68", "P -0.49 0.44 0.68", "Al 1.53 0.69 -1.57", "O -1.74 0.84 2.04", "Al -1.52 -1.35 0.68", "La 1.46 -2.52 -0.40", "O 3.02 -0.09 -0.61", "La -1.21 -0.87 -2.55", "La -1.40 2.50 -0.57", "La 1.75 0.69 1.93", "O -0.18 -1.99 2.01"]}, "Bader_charges_and_volumes_in_r²SCAN": "P -0.41 e and 15.0 Å³; O -1.48 e and 10.6 Å³", "elastic_dipole_eV": {"r²SCAN": [44.3, 43.4, 48.8, 4.1, -7.1, -0.9], "HSE06": [42.7, 41.3, 53.9, 4.6, -8.0, -1.2], "DD-r²SCAN": [46.2, 45.9, 52.1, 3.8, -6.6, -0.3]}, "relaxation_volume_Å3": {"r²SCAN": 36.4, "HSE06": 36.7, "DD-r²SCAN": 36.4}, "relaxation_volume_with_the_Fermi_level_at_the_conduction_band_Å3": {"r²SCAN": 37.3, "HSE06": 38.1, "DD-r²SCAN": 37.7}}, "hop": {"largest_moves_between_its_ends": "P by (-1.2, 0.7, 1.5) Å, O by (-0.6, 0.6, 0.9) Å and O by (-0.7, 0.2, 1.0) Å", "barrier_eV": {"r²SCAN": 1.24, "HSE06": 1.23, "DD-r²SCAN": 1.36}, "migration_dipole_eV": {"r²SCAN": [8.1, 7.2, 7.4, 4.1, -7.1, -0.9], "HSE06": [6.9, 5.5, 11.4, 4.6, -8.0, -1.2], "DD-r²SCAN": [8.0, 7.8, 8.5, 3.8, -6.6, -0.3]}, "migration_volume_Å3": {"r²SCAN": 6.1, "HSE06": 6.3, "DD-r²SCAN": 6.1}, "slopes_of_the_barrier": {"meV_per_%_of_biaxial_strain": {"(0 0 1)": {"r²SCAN": -121, "HSE06": -74, "DD-r²SCAN": -121}}, "meV_per_%_of_strain_under_uniaxial_stress": {"[1 0 0]": {"r²SCAN": -7, "HSE06": 2, "DD-r²SCAN": -6}, "[1 1 0]": {"r²SCAN": -65, "HSE06": -54, "DD-r²SCAN": -70}, "[0 1 0]": {"r²SCAN": -9, "HSE06": 3, "DD-r²SCAN": -8}}}, "classical_rates_with_an_assumed_prefactor_of_1e13_per_s": {"at_400_°C": {"log10_of_hops_per_s": {"r²SCAN": 3.7, "HSE06": 3.8, "DD-r²SCAN": 2.8}, "factor_at_1_GPa_of_pressure": {"r²SCAN": 0.52, "HSE06": 0.51, "DD-r²SCAN": 0.52}, "range_of_the_methods_in_decades": 1.0}}}, "agreement_of_the_methods": "Each of the defect's volumes and slopes has 3 to 4 methods. Of the 8 that aren't close to zero, they differ on the sign of 1 (the uniaxial slope for the barrier on [0 1 0]), and their range is a median 5% of the largest size.", "series_in_r²SCAN": {"hydrostatic_pressure": {"volume_change_%": [-1.5, 0.0, 1.5], "pressure_GPa": [3.11, 0.0, -2.89], "lowest_form": {"mean_distance_from_P_to_its_1_nearest_O_Å": [1.634, 1.639, 1.644]}, "saddle": {"mean_distance_from_P_to_its_2_nearest_O_Å": [1.88, 1.893, 1.908]}, "barrier_eV": [1.358, 1.243, 1.132]}, "biaxial_strain_on_(0 0 1)": {"strain_%": [-2.0, -1.0, 0.0, 1.0, 2.0], "stress_GPa": [-9.87, -4.75, 0.0, 4.41, 8.51], "volume_change_per_unit_strain": 1.56, "lowest_form": {"mean_distance_from_P_to_its_1_nearest_O_Å": [null, null, 1.639, 1.643, 1.647]}, "saddle": {"mean_distance_from_P_to_its_2_nearest_O_Å": [null, 1.904, 1.893, 1.851, 1.857]}, "barrier_eV": [null, null, 1.243, 1.05, 0.852]}, "uniaxial_stress_along_[1 0 0]_unless_another_is_named": {"strain_%": [-1.0, 0.0, 1.0], "stress_GPa": [-2.92, 0.0, 3.09], "volume_change_per_unit_strain": 0.35, "lowest_form": {"direction": ["[0 1 0]", null, "[1 1 0]"], "mean_distance_from_P_to_its_1_nearest_O_Å": [1.638, 1.639, 1.64]}, "saddle": {"direction": ["[1 0 0]", null, "[1 1 0]"], "mean_distance_from_P_to_its_2_nearest_O_Å": [1.908, 1.893, 1.9]}, "barrier_eV": [1.394, 1.243, 1.304]}}, "run_times": ["r²SCAN relaxation and search for lower states of the perfect supercell, in the DFT code (160 atoms): 339 s on 8 vCPUs (AMD EPYC).", "r²SCAN relaxation and search for lower states, in the DFT code (161 atoms): 267 s on 8 vCPUs (AMD EPYC 9755).", "r²SCAN relaxations and searches for lower states under strain of the perfect supercell, in the DFT code, 5 runs (160 atoms): 477 to 950 s each on 8 vCPUs (AMD EPYC).", "r²SCAN relaxations and searches for lower states under strain, in the DFT code (161 atoms): 2,695 s on 8 vCPUs (AMD EPYC 9755).", "r²SCAN saddle search and search for lower states, in the DFT code (161 atoms): 1,241 s on 8 vCPUs (AMD EPYC 9755).", "r²SCAN saddle searches and searches for lower states under strain, in the DFT code (161 atoms): 8,612 s on 8 vCPUs (AMD EPYC 9755).", "HSE06 relaxation and search for lower states of the perfect supercell, in the DFT code (160 atoms): 37 s on one H200.", "HSE06 relaxation and search for lower states, in the DFT code (161 atoms): 35 s on one H100.", "HSE06 saddle search and search for lower states, in the DFT code (161 atoms): 45 s on one H100.", "PBEsol relaxation and search for lower states of the perfect supercell, in the DFT code (160 atoms): 165 s on 8 vCPUs (AMD EPYC).", "PBEsol relaxation and search for lower states, in the DFT code (161 atoms): 212 s on 8 vCPUs (AMD EPYC 9755).", "PBEsol saddle search and search for lower states, in the DFT code (161 atoms): 992 s on 8 vCPUs (AMD EPYC 9755).", "DD-r²SCAN relaxation and search for lower states of the perfect supercell, in the DFT code (160 atoms): 49 s on one H200.", "DD-r²SCAN relaxation and search for lower states, in the DFT code (161 atoms): 46 s on one H100.", "DD-r²SCAN saddle search and search for lower states, in the DFT code (161 atoms): 48 s on one H100."]}